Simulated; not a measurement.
{"film": "amorphous InGaZnO₄ (cooled at 3 K/ps)", "defect": "one or two trapped holes", "series": "Trapped holes in amorphous InGaZnO₄ (cooled at 3 K/ps), from site to site", "method": "Plane-wave PAW DFT in our DFT code, at the one k-point (¼, ¼, ¼) and at the film's own fixed lattice. r²SCAN found the structures, with the middle of a smooth cutoff at 330 eV in the searches and then at 540 eV. HSE06, DD-PBE0 and HISS are single points at those structures, at 510 eV. DD-PBE0 has 1/ε∞ = 0.275 of exact exchange, by the film's calculated ε∞, and HISS is a double range-separated hybrid. An even number of electrons was relaxed without spin, and then tested for a lower magnetic state in r²SCAN, but not in the hybrids. \"HSE06, relaxed\" is no single point, but has each structure converged again in HSE06. At each charge DFT relaxed starting structures about the site. Where a first round of those gave a form of the wanted sort, with an even number of electrons, a learned potential proposed more. The lowest form of that sort was taken, which needn't be the lowest in the cell. Where hops were searched, it then settled, step by step, into any lower minimum that it reaches with its charge kept, either over less than 0.2 eV or, if that minimum is no hop away, by a way no higher than its lowest hop. The film wasn't annealed about it. No atom comes or goes, and charge 0 is the perfect film. At +2 two O are bonded, as a peroxide. The first starts lay within about 3.5 Å of the chosen O, and were followed wherever they relaxed to. At +1 one hole is trapped, within 4.2 Å of the chosen O, and may lie on other atoms. A single hole counts as trapped if two atoms have at least 0.45 of its spin in r²SCAN, by Hirshfeld's moments. r²SCAN tends to spread a hole, and to distort the film too little about it. It may find none where a hybrid would, and the hybrids' single points may bind one too weakly. That, or a missed form, would make the correlation energy U too low. So a hole was also relaxed in HSE06 directly, with the metals pushed back from one O near the defect, and the spin set there. It began from r²SCAN's lowest minimum, or from the form with no hole, and r²SCAN's starts may include its result. In \"HSE06, relaxed\", levels and comparisons between sites take the lower of the two forms, unless that hole went over 4.2 Å away. Where it's over 0.1 eV the lower, those comparisons leave out the other methods' values that involve this charge, as a film's means always do. They leave out those values in every method where HSE06's hole didn't stay at the defect, and r²SCAN's lies over 0.2 eV above one that spread or went elsewhere. A formation energy has the Fermi level at the same method's conduction edge and has Kumagai and Oba's correction for a charge's images. A level (q/q′) is the Fermi level at which those charges' lowest forms tie. Unless they say otherwise, levels are counted from the same method's conduction edge in the perfect cell, with its atoms at rest, so a positive one is in the band. The valence edge is that cell's highest filled level, and a level under it means that the holes would rather be in the band. Two charges' forms may lie at different places, and what is calculated from both then includes the energy of that move. The edges are from a 2×2×2 mesh through Γ. Electrons that spread over more than a quarter of the atoms are the band's, and give no value. Atoms' charges and spins, lengths and harmonic wavenumbers are r²SCAN's, the last with all but the defect's own atoms held. A free energy adds the ideal gases, those atoms' modes and an O₂'s spin states, less the chosen O's three modes for each O of the film that those atoms include or replace, and no other change in the film's vibrations or edges. To see whether the glass itself had relaxed, each of r²SCAN's forms was undone and relaxed, which can miss a gain. A form one hop away wasn't, and may include one. It's the end of a hop that was recorded, and others may end lower. In, Ga and Zn count as bonded to O, F or N within 2.65, 2.35 and 2.5 Å, and to Cl within 0.35 more. Two anions are bonded within 2.1 Å, or 2.3 with Cl. A metal's count of O leaves out an added O₂. Its bond to O is broken or made if it passes that length by 0.15 Å on both sides. Coordinates are in Å from the middle of the defect's anions, or from the O that has most of a lone hole, as are a form's distances to the chosen site and to other forms. The film's change leaves out any atom that is added or taken out, with its bonds.", "film's_making": "The film is modelled by 8 cubic, periodic and stoichiometric cells of 168 atoms, with no surface and no hydrogen of their own. A learned potential cooled each from a melt, at 3 K/ps from 1,900 to 700 K, at no pressure. r²SCAN relaxed the cells to zero pressure, though a cube keeps a shear stress of about 1 GPa, and aged them: it put a vacancy (neutral, and +2) or a proton at each O, or a hydride beside each metal atom, relaxed, undid that and relaxed again, and kept any form that was over 0.04 eV lower with no O–O or metal–metal bond. A wider search can still find lower ones. A sputtered or ALD film isn't made so, and its structure may differ.", "known_errors": "At 30 sites of ten such defects in three compositions, r²SCAN's search was repeated with up to twice the starts and other random shakes. Of their 55 forms, 51 kept their energy within 0.05 eV. The other four differed by 0.3 to 0.5 eV (20 to 35% of r²SCAN's mean gap), two each way, so a search can miss a lower form. In cells four times as large, relaxed again in r²SCAN at the lower cutoff and with no new search, 55 formation energies moved by 0.13 eV, and 39 levels by 0.12 (root mean squares; both about 9% of that gap). Those of charged added O, of two holes and of two trapped electrons moved by up to 0.5. One lone hole spread further there. At the same structures, 16 r²SCAN levels differed in VASP by 0.04 eV, and 47 formation energies by 0.08 (root mean squares; 3 and 6% of that gap). From each method's conduction edge, 27 two-electron levels of added O, and of N, F or Cl in an O's place, lay on average 0.60 eV higher in r²SCAN than in the RPA with G₀W₀'s edge, and 0.42 higher in HSE06 (20 and 14% of G₀W₀'s gap). DD-PBE0's and HISS's differed from the RPA's by 2 and 4% of it (root mean squares).", "lab_check": "No energy or level of this defect in an amorphous film was compared with a measurement, so those and their trends with composition are unchecked. We found no sound measured energy of a peroxide of In, Ga or Zn. In crystals, the enthalpies of making Li₂O₂, SrO₂ and BaO₂ from their metals' oxides and O₂ were compared with measured ones, at 298 K and with r²SCAN's harmonic modes. HSE06's were too high by 0.29 eV for each added O (a root mean square; 49% of their size), which misses our bar of 0.2 eV, DD-PBE0's by 49%, HISS's by 41% and r²SCAN's by 27%. HSE06's changes between metals were off by 17% of the measured changes, within our bar of 50%. In crystalline β-Ga₂O₃ a spin resonance is put down to a hole that traps itself on one O, though that is disputed. r²SCAN's search found none there, which is a miss. HSE06's direct relaxation was added after that, and so doesn't count, but traps one, with its level 0.14 eV (3% of the gap) over the valence edge. HSE06's gap of amorphous InGaZnO₄ is 21% under measured ones, and DD-PBE0's and HISS's are 8 to 9% over.", "cell": {"atoms": "In24 Ga24 Zn24 O96", "side_Å": 12.95, "film's_density_g/cm³": 5.88}, "site": "cell 2, site 163, an O that was chosen for having the largest share of its cell's highest filled level in r²SCAN", "that_O_in_the_perfect_film": {"its_metals_(and_how_many_O_each_has)": "Ga at 1.82 Å (4 O), Zn at 1.89 Å (4 O), Zn at 1.90 Å (4 O)", "Bader_charge_e": -1.29, "electron's_potential_energy_over_the_mean_at_O_eV": 0.52, "atoms_within_3.5_Å_of_it_xyz": "O 0.00 0.00 0.00; Ga 0.37 1.50 0.97; Zn 1.08 -1.47 0.49; Zn 0.17 0.49 -1.83; O 2.26 1.53 0.99; O -0.28 2.93 0.07; O -0.72 1.45 2.49; O 0.47 -1.68 2.48; O 2.03 1.07 -2.13; O 0.31 -3.20 -0.08; O -0.97 1.93 -2.47; O 2.93 -1.48 -0.01; O -0.14 -0.70 -3.29"}, "cell's_gap_eV": {"r²SCAN": 1.56, "HSE06": 2.73, "DD-PBE0": 3.67, "HISS": 3.66, "HSE06, relaxed": 2.78}, "calculated_static_permittivity_in_the_correction": 12.8, "charges": [{"charge": "+2", "starting_structures": "50, of which 7 shared their charge with a band, or had no bond to hold it", "it_is": "a peroxide ion", "bonds": ["O–O at 1.492 Å"], "its_anions": [{"atom": "O", "its_metals_(and_how_many_O_each_has)": "Ga at 1.93 Å (4 O), Zn at 2.04 Å (4 O)", "Bader_charge_e": -0.72}, {"atom": "O", "its_metals_(and_how_many_O_each_has)": "Zn at 1.99 Å (4 O), In at 2.28 Å (6 O)", "Bader_charge_e": -0.7}], "from_the_chosen_site_Å": 3.85, "film's_change": {"furthest_move": "Zn by 1.56 Å", "move_over_0.5_Å": "3 Zn, 2 O, 1 In and 1 Ga", "bonds_broken": "2 In–O, 1 Ga–O and 6 Zn–O", "bonds_made": "1 In–O and 4 Zn–O"}, "atoms_within_3.5_Å_xyz": "O 0.25 -0.65 -0.26; O -0.25 0.65 0.26; Ga 0.55 -0.39 -2.14; Zn 0.59 -1.64 1.50; Zn -2.23 0.72 0.47; In 0.26 2.64 -0.74; O 1.16 1.34 -2.29; O -1.21 -0.74 -2.56; O 2.01 -0.54 2.08; Ga 1.88 1.27 1.90; O -3.00 -0.95 0.03; O 1.95 2.45 0.53; O -1.01 -1.60 2.64; O 0.40 1.71 2.93", "its_own_atoms'_wavenumbers_cm⁻¹": [848, 559, 437, 256, 246, 200], "formation_energy_eV": {"r²SCAN": 3.09, "HSE06": 3.45, "DD-PBE0": 4.25, "HISS": 4.23, "HSE06, relaxed": 3.48}, "of_which_the_images'_correction_in_r²SCAN_eV": 0.33}, {"charge": "+1", "starting_structures": "11, of which 10 spread the hole over many atoms", "atoms_with_at_least_0.1_of_the_hole's_spin": [{"atom": "O", "its_metals_(and_how_many_O_each_has)": "Zn at 1.93 Å (4 O), In at 2.22 Å (6 O)", "Bader_charge_e": -0.81, "spin": 0.78}], "from_the_chosen_site_Å": 3.16, "film's_change": {"furthest_move": "Zn by 1.76 Å", "move_over_0.5_Å": "3 Zn, 2 O and 1 Ga", "bonds_broken": "1 Ga–O and 4 Zn–O", "bonds_made": "3 Zn–O"}, "atoms_within_3.5_Å_xyz": "O 0.00 0.00 0.00; Zn -1.93 -0.02 0.11; In 0.58 1.85 -1.09; Zn 0.79 -2.40 0.84; O 0.70 0.83 2.46; Ga 2.24 0.43 1.47; O 2.29 1.73 0.20; O 0.76 -2.60 -1.15; O 1.58 0.48 -2.44; Ga 1.03 -1.29 -2.46; O 2.31 -1.39 1.44; O -0.50 2.99 0.48; O -2.58 -1.73 -0.50; O -2.45 -0.23 2.08; O -2.83 1.51 -0.48; O -0.72 -2.43 2.13; O -0.76 -1.39 -3.00; In -0.69 -0.57 3.32", "formation_energy_eV": {"r²SCAN": 1.66, "HSE06": 1.99, "DD-PBE0": 2.37, "HISS": 2.24, "HSE06, relaxed": 2.01}, "of_which_the_images'_correction_in_r²SCAN_eV": 0.09, "the_hole_as_it_relaxed_in_HSE06_directly,_with_that_method's_lengths_and_spins": {"atoms_with_at_least_0.1_of_the_hole's_spin": [{"atom": "O", "its_metals_(and_how_many_O_each_has)": "Zn at 1.96 Å (4 O), In at 2.22 Å (6 O)", "spin": 0.86}], "from_the_chosen_site_Å": 3.09, "from_the_other_charges'_forms_Å": {"+2": 1.0}, "film's_change": {"furthest_move": "Zn by 1.78 Å", "move_over_0.5_Å": "3 Zn, 1 O and 1 Ga", "bonds_broken": "1 Ga–O and 4 Zn–O", "bonds_made": "3 Zn–O"}, "formation_energy_eV": {"HSE06, relaxed": 2.01}}}], "between_the_charges'_forms_in_r²SCAN_Å": {"+2 and +1": 1.0}, "levels_from_the_conduction_edge_eV": {"(+2/0)": {"r²SCAN": -1.55, "HSE06": -1.73, "DD-PBE0": -2.13, "HISS": -2.11, "HSE06, relaxed": -1.74}, "(+2/+1)": {"r²SCAN": -1.43, "HSE06": -1.46, "DD-PBE0": -1.89, "HISS": -1.99, "HSE06, relaxed": -1.47}, "(+1/0)": {"r²SCAN": -1.66, "HSE06": -1.99, "DD-PBE0": -2.37, "HISS": -2.24, "HSE06, relaxed": -2.01}}, "those_levels_over_the_valence_edge_eV": {"(+2/0)": {"r²SCAN": 0.01, "HSE06": 1.0, "DD-PBE0": 1.55, "HISS": 1.55, "HSE06, relaxed": 1.03}, "(+2/+1)": {"r²SCAN": 0.13, "HSE06": 1.27, "DD-PBE0": 1.79, "HISS": 1.68, "HSE06, relaxed": 1.3}, "(+1/0)": {"r²SCAN": -0.1, "HSE06": 0.74, "DD-PBE0": 1.31, "HISS": 1.42, "HSE06, relaxed": 0.77}}, "correlation_energy_U,_the_second_electron's_level_less_the_first's_eV": {"r²SCAN": -0.23, "HSE06": -0.54, "DD-PBE0": -0.48, "HISS": -0.26, "HSE06, relaxed": -0.53}, "notes": ["At charge +1, the film doesn't go back once the defect is undone, but in r²SCAN stays 0.13 eV over where it began.", "In r²SCAN the level (+1/0) is under the valence edge, so that charge's holes would rather be in the band."], "note_on_the_runs": "A run of rough relaxations has up to four, with the time of all and the steps of the longest.", "run_times": ["rough r²SCAN relaxations of a search, in our DFT code, 32 runs (168 atoms): 103 to 1,015 s each on 4 vCPUs (AMD EPYC, Intel Xeon).", "relaxations with a learned potential, and not DFT (168 atoms): 7 s on one shared H100.", "r²SCAN relaxation and single point, in our DFT code, 4 runs (168 atoms): 199 to 626 s each on 8 vCPUs (AMD EPYC, Intel Xeon).", "single points in HSE06, DD-PBE0, HISS, with the search for lower states, in our DFT code, 2 runs (168 atoms): 49 to 106 s each on one H100.", "HSE06 relaxation and single point, in our DFT code, 3 runs (168 atoms): 24 to 56 s each on one H100.", "r²SCAN force constants by finite differences, in our DFT code, 2 runs (168 atoms): 284 to 346 s each on 8 vCPUs (AMD EPYC).", "rough r²SCAN relaxations of a search, in our DFT code (168 atoms): 53 s on 8 vCPUs (AMD EPYC).", "single points in HSE06, DD-PBE0, HISS, with the search for lower states, in our DFT code (168 atoms): 37 s on one H200.", "HSE06 relaxation and single point, in our DFT code (168 atoms): 25 s on one H200.", "single points in r²SCAN, HSE06, DD-PBE0, HISS, with the search for lower states, in our DFT code (168 atoms): 119 s on one H200.", "single points in HSE06, with the search for lower states, in our DFT code (168 atoms): 41 s on one H200."]}